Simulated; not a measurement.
{"formula": "TiPt", "space_group": "P2_1/m", "property": "plasma frequency and Fermi velocity", "method": {"name": "r²SCAN", "program": "The DFT code and BoltzTraP2 26.3.1", "known_error": "In our tests on 28 metals, its plasma frequencies missed the measured ones by 13% in the median and were mostly too high, most of all in the magnets Fe and FeSn, at 1.7 and 2.6 times the measured."}, "notes": ["BoltzTraP2 interpolated the bands from 3402 irreducible k-points. The sums over the Fermi surface are at 300 K, without spin–orbit coupling. The plasma frequency is Drude's, unscreened. All electrons are taken to have one mean free path λ, which isn't calculated. Correlations that make electrons heavier are left out.", "These are the figures of the magnetic order that is given, and can change much with that order."], "caution": "The crystal's structure or ground state is in some doubt; see the notes after the results.", "values": {"plasma_frequency_eV": 3.86, "rms_fermi_velocity_1e5_m_per_s": 3.79, "resistivity_times_mean_free_path_1e-16_ohm_m2": 13.5, "lowest_plasma_frequency_eV": 3.2, "highest_plasma_frequency_eV": 4.68, "resistivity_times_mean_free_path_along_best_axis_1e-16_ohm_m2": 9.43, "resistivity_times_mean_free_path_along_worst_axis_1e-16_ohm_m2": 18.6}, "structure": {"cell": {"a": 2.79, "b": 4.567, "c": 4.888, "beta": 94.6}, "sites": [["Ti", "2e", 0.0653, 0.25, 0.3051], ["Pt", "2e", 0.4783, 0.25, 0.8161]], "relaxed_in": "r²SCAN", "starting_structure": "a calculated one from the Alexandria database"}, "ground_state": {"method": "r²SCAN", "program": "dft", "energy_above_hull_meV_per_atom": 0, "magnetic_order": "antiferromagnetic", "kind_of_order_is_decided_in_this_method": false}, "notes_on_the_results": {"notes": ["The plasma frequency is 4.68 eV at 2° from a, 3.56 at 2° from the normal to the ab plane and 3.20 along b, with a root mean square of 3.86. On their own k-mesh, these sums have 0.62 states per eV and atom at the Fermi level.", "The resistivity times λ is 9.43 × 10⁻¹⁶ Ω m² along a, 16.1 normal to the ab plane and 18.6 along b, with a harmonic mean of 13.5.", "The remaining notes are on the crystal's structure and ground state.", "The magnetic order is undecided, since the lowest states are too close to rank with confidence. DFT often gives a metal weak moments that the real one lacks, so this one's may not be real."]}, "run_times": {"this_property": ["r²SCAN single point with band energies, 13 runs (8 atoms, 1,700 k-points, spin-polarised): from 25 s (bands at 174 k-points) to 63 s (bands at 616 k-points) on 16 vCPUs, summing to 9.4 min.", "BoltzTraP2, band interpolation and Boltzmann transport, 3 runs (8 atoms, 22 bands): from 7 s (174 irreducible k-points) to 13 s (1,232 irreducible k-points) on 4 vCPUs (Intel Xeon), summing to 28 s.", "BoltzTraP2, band interpolation and Boltzmann transport (8 atoms, 22 bands, 3,402 irreducible k-points): 37 s on 32 vCPUs (Intel Xeon).", "Together these used 2.9 vCPU-hours."]}}